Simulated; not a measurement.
{"formula": "Sc3ZrCu4", "space_group": "P4/mmm", "property": "optical response and colour of a metal", "method": {"name": "r²SCAN", "program": "dft", "known_error": "In our tests on 21 metals, its reflectance near 633 nm missed the measured one by 4 percentage points in the median, but by 19 to 28 in copper, TiN and AuAl₂, and in an earlier test by 38 in VN."}, "notes": ["The spectrum is that of independent particles, without local fields or spin–orbit coupling. The free electrons' damping isn't calculated, but taken as 0.1 eV. The transitions between bands are smeared by 0.1 eV, and their lifetimes, which would smooth peaks and dips, are left out.", "A reflectance is a flat surface's at normal incidence, and the colour is that of its mirror reflection in daylight. They and ε are means over polarisations. The film is free-standing and has that mean ε, and the sunlight is AM1.5G. The sphere is far smaller than the wavelength, and a value for a range is a mean over photon energy. The dip is the lowest clear local minimum from 390 to 750 nm, and its place is only rough.", "r²SCAN puts the filled d bands of Cu too high, so any transitions from them begin too low, in a true metal by some tenths of an eV. These are the figures of the magnetic order that is given, and can change much with that order. The plasma energy and colour can be far off if the moments are false.", "The lowest plasmon is taken as the first energy at which ε₁ rises through zero with an ε₂ under 2, or under 5 if that zero is sharp. The strongest peak of energy loss can lie far higher. Over 8 eV ε₁ often grazes zero, so the plasmon can be many eV wide, and another zero could have counted. Its energy hasn't been tested against measurement.", "The remaining notes are on the crystal's structure and ground state.", "r²SCAN can give a metal moments that are too large, or that the real one lacks, and can choose the wrong order."], "caution": "The crystal's structure or ground state is in some doubt; see the notes after the results.", "values": {"unscreened_plasma_energy_of_free_electrons_eV": 4.5, "least_unscreened_plasma_energy_over_polarisations_eV": 3.94, "polarisation_of_plasmon_and_onset": "across c", "lowest_plasmon_eV": 13.22, "interband_onset_eV": null, "reflectance_percent": {"450 nm": 31, "550 nm": 43, "633 nm": 48, "650 nm": 49}, "permittivity_at_633_nm": {"ε1": -2.6, "ε2": 9.1}, "dip_in_reflectance": {"wavelength_nm": 460, "reflectance_percent": 31}, "interband_ε2": {"0.5 eV": 86, "0.75 eV": 53, "1 eV": 21, "1.25 eV": 12, "1.5 eV": 9.9, "2 eV": 8.9, "3 eV": 8.5, "5 eV": 7.7}, "plasmonic_quality_−ε1/ε2_at_633_nm": 0.29, "colour_CIELAB": {"L*": 71, "a*": 2, "b*": 13, "C*": 13}, "sunlight_absorbed_by_an_opaque_piece_percent": 41, "daylight_through_a_10_nm_film_percent": 46, "width_of_hyperbolic_range_eV": 0.0, "absorption_of_a_small_sphere_in_water_um2_per_um3": {"400 to 700 nm": 25, "700 to 1350 nm": 8.0}, "mean_interband_ε2_from_800_to_2500_nm": 32}, "structure": {"cell": {"a": 3.235, "c": 13.03}, "sites": [["Sc", "1a", 0, 0, 0], ["Sc", "2g", 0, 0, 0.2481], ["Zr", "1b", 0, 0, 0.5], ["Cu", "2h", 0.5, 0.5, 0.1237], ["Cu", "2h", 0.5, 0.5, 0.3717]], "relaxed_in": "r²SCAN", "starting_structure": "a calculated one from the Alexandria database"}, "ground_state": {"method": "r²SCAN", "program": "dft", "energy_above_hull_meV_per_atom": 17, "magnetic_order": "ferromagnetic", "kind_of_order_is_decided_in_this_method": false}, "notes_on_the_results": {"notes": ["The free electrons' plasma energy is 4.50 eV (4.8 across c and 3.9 along c). The plasmon is given for light polarised across c, where the crystal conducts best. That polarisation's ε₁ first rises through zero at 2.46 eV, but with an ε₂ of 7.4 that is too damped to count as a plasmon. The lowest zero that is sharp, or has little loss, is the plasmon at 13.22 eV.", "Up to 8 eV, the mean ε₂ of the transitions between bands has local peaks of 11 at 3.8 eV and 11 at 5.4 eV. For light polarised across c, the ε₂ of the transitions between bands is already over 1 at 0.3 eV, the lowest energy that is looked at, so no onset is given. A clear window, in which it stays under 1 just above the plasmon, is looked for only where the plasmon lies under 5 eV.", "Between 0.5 and 5 eV, a small sphere of it in water absorbs with its most prominent peak at 4.68 eV, where its cross-section for each volume is 52 μm² per μm³ and ε is 0.53 + 7.3i. The sphere's plasmon needs ε₁ near −3.5 and a small ε₂.", "From 4.38 eV to 4.50 eV, ε₁ is negative for one polarisation and positive for another. But to count as hyperbolic it has to be larger in size than ε₂ in both, and no such range is 0.05 eV wide. Within that stretch it comes nearest at 4.44 eV, where ε is −0.11 + 8.4i across c and 0.35 + 8.7i along c.", "The remaining notes are on the crystal's structure and ground state.", "The magnetic order is undecided, since the lowest states are too close to rank with confidence."]}, "run_times": {"this_property": ["r²SCAN single point with independent-particle optics (8 atoms, 676 k-points, 338-point k-mesh for the optics, 125 bands, k·p interpolation between the k-points, spin-polarised): 2.5 min on 4 vCPUs (AMD EPYC)."]}}